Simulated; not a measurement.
{"material": "amorphous SiO₂/largely crystalline HfO₂ with an oxide layer of 75% Y and 25% Gd", "family": "dipole layers between amorphous silica and largely crystalline hafnia", "design": {"dopant": "Y", "codopant": "Gd", "share": 25}, "added_cations_1e14_per_cm2": {"Gd": 1.81, "Y": 5.44}, "method": "Learned potentials made this structure. NEP89 quenched the two films, and PET-MAD relaxed them, and then, with every mass set to 25 u, melted the middle of the stack at 5000 K, held it at 3200 K for 4.5 ps, cooled it to 1400 K in 9 ps and then to 100 K, and relaxed it. r²SCAN in VASP at 420 eV (PAW, Γ point, dipole correction) then relaxed it for up to 12 steps, towards 0.12 eV/Å. Atoms tagged 0 stayed where the potentials put them, and those tagged 2 moved as one body. A threshold shift is the vacuum step of a blank, which is the same stack with a layer of HfO₂, less this stack's. The learned potential is poor for open 4f shells, so it melted Y in place of Gd, and only the DFT relaxation tells the two apart. There Gd is trivalent, with its 4f electrons held in the core, so their levels are left out of the gap. Our DFT code has no PAW file of Eu, Gd or Yb with 4f in the core, so VASP calculated these cells. The undoped ones are our DFT code's.", "check_against_measurements": "This method missed its check: for six elements, differences between mean shifts were 0.32 V off, where 0.25 was allowed and predicting no change gives 0.44. That supports a large change's direction, and not its size. The other quantities are unchecked. Measured with Gd alone, in other stacks: about −0.35 V from a cap of unknown dose, though +0.11 V without the gate's silicon overlayer (Caraveo-Frescas et al., Applied Physics Letters, 2012). Measured with Y alone, in other stacks: −0.14 V for 0.1 nm of its oxide, and −0.22 V for 0.7 nm (Zheng et al., IEEE Transactions on Electron Devices, 2022).", "limits": "There is no silicon channel, gate metal or fixed charge, and the layer was put at the interface by hand. The potentials have no explicit long-range electrostatics. PET-MAD's energies favour large dipoles more than r²SCAN's do, so it probably exaggerates differences between layers. The slab's free faces can set its gap. The melt's height is fixed by an assumed volume for each oxide, which the added thickness mostly repeats.", "note": "This is one small glass. Its step scatters from glass to glass by 0.6 to 1.2 V, depending on the layer, so only the mean of many is a prediction. A state's shares are of its weight inside VASP's PAW spheres, and another division would give other shares.", "zero_of_the_shifts": "The blank only adds HfO₂ to HfO₂, which should shift nothing, yet its vacuum step lies 0.26 ± 0.05 V from that of the stack with no layer, for an unknown cause. So the zero of these shifts is unsure by about that much, and those from the blank were mostly more negative than the measured ones.", "threshold_shift_of_all_cells_V": {"mean": -0.417, "standard_error": 0.066, "cells": 128, "mean_from_the_stack_with_no_layer": -0.152}, "r2SCAN": {"vacuum_step_hafnia_less_silica_eV": -0.246, "slab_gap_eV": 3.498, "highest_filled_state_shares": {"O": 0.89, "Si": 0.0, "Hf": 0.04, "Y": 0.01, "Gd": 0.05}, "lowest_empty_state_shares": {"O": 0.37, "Si": 0.09, "Hf": 0.26, "Y": 0.18, "Gd": 0.11}, "threshold_shift_V": -1.678, "largest_force_left_eV_per_angstrom": 0.083, "dopants": {"Gd": {"effective_coordination_number": 4.92, "oxygen_bond_angstrom": 2.259, "share_of_its_oxygens_on_Si": 0.4, "share_of_its_oxygens_on_Hf": 0.5}, "Y": {"effective_coordination_number": 5.9, "oxygen_bond_angstrom": 2.311, "share_of_its_oxygens_on_Si": 0.27, "share_of_its_oxygens_on_Hf": 0.69}}, "Si_O_Si_bridges": 45, "oxygens_on_one_Si": 7, "O_O_bonds": 0}, "structure_from_the_learned_potentials": {"cell_angstrom": [10.5, 10.5, 29.0], "elements": "O O O O O Si O Si O O O O Si O Si O Si O Si O O O O Si O Si Si Si O Si O O O Si O Si Si O Si Si O O Si O O Si O Si O O O O O O O Si Si O O O O Si O O O O O O Si O O Si O O O O Hf O Hf Hf Hf Hf O O O O O O O Hf O O O O O O Hf O Hf Hf O O O O O O Hf O O O O Hf O Hf O O O Hf O Hf O O O O Hf O O O O O Hf Hf Hf O O Hf Hf O O Hf O Hf Hf Hf O O O O Y O Y Y Gd Y Gd O Y O O O Y O O O", "tags": "11101000101010011001111111101001000111111101001000110011101000000100001011211122222121222121112122121111212211212121222222112212221211111211211211111111111111111111", "positions_angstrom": [[4.666, 1.658, 10.039], [2.482, 7.806, 9.832], [5.637, 5.755, 11.268], [7.817, 4.798, 7.839], [9.753, 1.616, 14.58], [1.522, 1.25, 6.089], [5.402, 3.393, 7.582], [4.64, 0.647, 6.22], [5.285, 9.105, 13.532], [2.52, 8.545, 5.269], [4.122, 4.432, 9.68], [1.077, 5.396, 6.569], [4.466, 0.255, 9.248], [9.558, 6.74, 7.801], [8.636, 4.002, 6.683], [9.438, 1.177, 9.307], [2.216, 8.164, 11.404], [3.071, 0.876, 5.975], [10.462, 2.067, 8.442], [3.458, 9.101, 11.954], [0.765, 8.864, 11.576], [7.623, 6.689, 9.738], [5.647, 0.521, 12.197], [10.478, 3.946, 10.542], [0.762, 3.013, 9.496], [0.033, 9.905, 12.628], [5.186, 9.385, 11.869], [1.106, 8.886, 5.986], [7.927, 6.172, 12.413], [4.436, 5.568, 5.587], [0.708, 10.421, 5.526], [1.057, 4.782, 11.342], [4.964, 9.688, 5.586], [10.241, 6.297, 6.381], [1.336, 2.779, 5.483], [7.692, 5.391, 13.868], [4.651, 4.495, 11.197], [9.59, 2.885, 11.43], [5.824, 1.721, 11.148], [8.958, 1.487, 10.837], [3.498, 4.591, 12.321], [9.515, 4.994, 9.814], [2.011, 4.146, 6.115], [9.402, 0.262, 11.772], [1.316, 8.785, 7.613], [4.153, 4.334, 8.067], [3.649, 1.581, 14.134], [5.995, 3.208, 6.058], [0.04, 7.7, 5.603], [4.352, 5.691, 7.208], [2.217, 6.848, 12.371], [6.507, 8.215, 11.647], [7.597, 3.036, 5.952], [9.241, 5.176, 5.714], [2.934, 10.269, 9.087], [2.003, 5.249, 12.548], [6.935, 6.711, 11.198], [9.753, 3.099, 7.424], [9.056, 4.735, 14.499], [5.626, 4.54, 5.193], [3.855, 8.33, 7.507], [4.02, 8.399, 5.878], [4.667, 7.1, 5.142], [5.421, 1.825, 5.454], [1.115, 1.322, 7.634], [5.206, 9.637, 10.159], [2.792, 3.655, 7.469], [5.012, 0.698, 7.804], [2.661, 8.774, 8.53], [3.067, 4.83, 5.073], [5.418, 3.16, 11.852], [8.626, 5.834, 8.769], [9.067, 8.526, 19.529], [7.623, 0.469, 18.153], [2.269, 2.091, 23.925], [6.867, 3.993, 13.833], [5.153, 2.82, 14.254], [1.74, 0.63, 15.973], [7.519, 8.489, 23.498], [2.267, 5.902, 22.403], [0.518, 8.49, 23.501], [0.519, 3.238, 23.5], [7.519, 7.016, 22.11], [9.204, 0.499, 20.279], [0.518, 9.74, 21.916], [7.604, 3.145, 19.31], [0.519, 1.767, 22.111], [5.77, 7.344, 23.924], [0.519, 4.49, 21.918], [9.637, 6.999, 18.276], [9.266, 9.783, 23.872], [0.778, 8.429, 18.101], [4.284, 8.805, 16.156], [7.693, 6.237, 18.155], [9.268, 2.091, 23.924], [6.536, 1.744, 15.194], [4.019, 8.488, 23.502], [7.518, 1.766, 22.11], [8.972, 1.899, 18.621], [5.768, 5.902, 22.402], [5.833, 0.491, 20.305], [2.696, 3.767, 18.76], [9.69, 7.229, 16.322], [0.252, 2.754, 19.257], [2.268, 7.342, 23.927], [6.075, 8.984, 18.206], [5.767, 0.653, 22.4], [9.268, 7.342, 23.926], [5.46, 8.346, 20.377], [2.35, 6.0, 20.297], [4.016, 4.488, 21.919], [0.282, 9.784, 19.659], [7.518, 9.739, 21.914], [2.714, 7.92, 17.003], [4.016, 9.738, 21.917], [0.007, 0.428, 18.01], [2.266, 9.784, 23.875], [2.268, 0.653, 22.401], [0.519, 7.016, 22.111], [9.268, 0.654, 22.399], [5.768, 2.093, 23.925], [5.768, 4.534, 23.877], [4.03, 0.676, 18.044], [0.409, 5.446, 18.032], [7.518, 3.238, 23.501], [4.019, 1.766, 22.112], [4.341, 6.315, 17.807], [4.018, 7.015, 22.114], [7.516, 4.489, 21.917], [2.265, 4.533, 23.877], [0.969, 4.526, 19.716], [9.269, 5.903, 22.402], [7.546, 4.968, 19.781], [3.202, 8.414, 18.96], [8.934, 3.001, 16.891], [4.126, 10.043, 19.717], [4.204, 6.864, 19.831], [9.268, 4.532, 23.874], [2.148, 0.279, 20.076], [7.246, 9.61, 19.745], [5.769, 9.784, 23.874], [8.35, 2.783, 15.095], [3.272, 4.586, 17.029], [4.018, 3.238, 23.502], [7.001, 6.537, 14.762], [1.718, 8.566, 15.376], [2.352, 6.124, 16.187], [9.441, 5.644, 20.18], [10.489, 9.651, 15.967], [1.728, 3.434, 16.314], [3.214, 9.821, 14.334], [0.334, 5.36, 15.756], [7.46, 8.557, 13.849], [1.428, 2.156, 14.475], [5.908, 0.127, 16.813], [7.362, 1.745, 10.698], [6.26, 7.36, 16.784], [7.218, 9.137, 15.806], [5.74, 5.628, 20.276], [1.428, 4.621, 13.891], [1.97, 1.663, 17.951], [1.27, 0.227, 13.257], [9.64, 9.168, 13.775], [4.627, 3.887, 15.768]]}, "structure_after_r2SCAN": {"cell_angstrom": [10.5, 10.5, 29.0], "elements": "O O O O O Si O Si O O O O Si O Si O Si O Si O O O O Si O Si Si Si O Si O O O Si O Si Si O Si Si O O Si O O Si O Si O O O O O O O Si Si O O O O Si O O O O O O Si O O Si O O O O Hf O Hf Hf Hf Hf O O O O O O O Hf O O O O O O Hf O Hf Hf O O O O O O Hf O O O O Hf O Hf O O O Hf O Hf O O O O Hf O O O O O Hf Hf Hf O O Hf Hf O O Hf O Hf Hf Hf O O O O Y O Y Y Gd Y Gd O Y O O O Y O O O", "tags": "11101000101010011001111111101001000111111101001000110011101000000100001011211122222121222121112122121111212211212121222222112212221211111211211211111111111111111111", "positions_angstrom": [[4.658, 1.719, 10.042], [2.462, 7.86, 9.856], [5.716, 5.86, 11.248], [7.817, 4.798, 7.839], [9.901, 2.056, 14.439], [1.522, 1.25, 6.089], [5.402, 3.393, 7.582], [4.64, 0.647, 6.22], [5.317, 9.208, 13.517], [2.52, 8.545, 5.269], [4.171, 4.492, 9.674], [1.077, 5.396, 6.569], [4.451, 0.308, 9.256], [9.558, 6.74, 7.801], [8.636, 4.002, 6.683], [9.442, 1.198, 9.324], [2.232, 8.307, 11.42], [3.071, 0.876, 5.975], [10.462, 2.067, 8.442], [3.494, 9.21, 11.939], [0.83, 9.084, 11.626], [7.648, 6.744, 9.698], [5.703, 0.589, 12.163], [10.532, 3.994, 10.526], [0.777, 3.033, 9.471], [0.171, 10.18, 12.678], [5.213, 9.463, 11.857], [1.106, 8.886, 5.986], [8.05, 6.404, 12.357], [4.436, 5.568, 5.587], [0.708, 10.421, 5.526], [1.137, 4.784, 11.341], [4.964, 9.688, 5.586], [10.241, 6.297, 6.381], [1.336, 2.779, 5.483], [7.809, 5.757, 13.864], [4.72, 4.612, 11.188], [9.606, 2.968, 11.4], [5.833, 1.815, 11.143], [8.961, 1.568, 10.846], [3.568, 4.762, 12.309], [9.564, 5.042, 9.802], [2.011, 4.146, 6.115], [9.411, 0.379, 11.827], [1.316, 8.785, 7.613], [4.153, 4.334, 8.067], [3.839, 1.906, 14.175], [5.995, 3.208, 6.058], [0.04, 7.7, 5.603], [4.352, 5.691, 7.208], [2.179, 6.973, 12.341], [6.543, 8.344, 11.602], [7.597, 3.036, 5.952], [9.241, 5.176, 5.714], [2.929, 10.29, 9.057], [2.05, 5.378, 12.526], [6.992, 6.851, 11.174], [9.753, 3.099, 7.424], [9.164, 5.114, 14.51], [5.626, 4.54, 5.193], [3.855, 8.33, 7.507], [4.02, 8.399, 5.878], [4.667, 7.1, 5.142], [5.421, 1.825, 5.454], [1.115, 1.322, 7.634], [5.204, 9.694, 10.14], [2.792, 3.655, 7.469], [5.012, 0.698, 7.804], [2.661, 8.774, 8.53], [3.067, 4.83, 5.073], [5.478, 3.273, 11.837], [8.626, 5.834, 8.769], [9.219, 8.993, 19.511], [7.778, 0.912, 18.171], [2.425, 2.577, 23.9], [6.928, 4.396, 13.822], [5.292, 3.193, 14.301], [1.868, 0.965, 15.981], [7.675, 8.974, 23.473], [2.423, 6.388, 22.378], [0.675, 8.975, 23.476], [0.675, 3.724, 23.475], [7.675, 7.501, 22.085], [9.374, 0.973, 20.272], [0.674, 10.226, 21.891], [7.796, 3.639, 19.237], [0.675, 2.253, 22.086], [5.926, 7.829, 23.899], [0.675, 4.976, 21.893], [9.788, 7.427, 18.301], [9.423, 10.268, 23.847], [0.947, 8.838, 18.126], [4.425, 9.199, 16.181], [7.852, 6.688, 18.158], [9.424, 2.577, 23.899], [6.716, 2.106, 15.11], [4.175, 8.974, 23.477], [7.674, 2.252, 22.085], [9.136, 2.341, 18.609], [5.924, 6.388, 22.377], [5.983, 0.945, 20.284], [2.84, 4.204, 18.791], [9.851, 7.626, 16.348], [0.389, 3.216, 19.24], [2.424, 7.828, 23.902], [6.263, 9.398, 18.197], [5.924, 1.139, 22.375], [9.424, 7.827, 23.901], [5.612, 8.82, 20.377], [2.493, 6.471, 20.279], [4.172, 4.974, 21.894], [0.422, 10.236, 19.666], [7.674, 10.225, 21.89], [2.88, 8.285, 17.028], [4.173, 10.224, 21.892], [0.15, 0.851, 18.017], [2.422, 10.269, 23.85], [2.424, 1.139, 22.376], [0.675, 7.502, 22.086], [9.425, 1.139, 22.374], [5.924, 2.578, 23.9], [5.924, 5.02, 23.852], [4.172, 1.124, 18.059], [0.54, 5.859, 18.046], [7.674, 3.724, 23.476], [4.175, 2.252, 22.087], [4.463, 6.741, 17.82], [4.174, 7.501, 22.089], [7.672, 4.975, 21.892], [2.422, 5.019, 23.852], [1.122, 4.967, 19.725], [9.425, 6.388, 22.377], [7.702, 5.434, 19.784], [3.389, 8.871, 18.945], [9.127, 3.324, 16.816], [4.273, 10.499, 19.727], [4.36, 7.325, 19.837], [9.424, 5.017, 23.849], [2.294, 0.724, 20.067], [7.394, 10.064, 19.748], [5.925, 10.27, 23.849], [8.505, 3.161, 15.033], [3.435, 4.973, 17.063], [4.175, 3.724, 23.477], [7.166, 6.948, 14.731], [1.888, 8.903, 15.403], [2.495, 6.483, 16.208], [9.59, 6.12, 20.176], [10.645, 9.954, 16.053], [1.92, 3.799, 16.339], [3.354, 10.139, 14.348], [0.48, 5.711, 15.793], [7.602, 8.972, 13.791], [1.585, 2.473, 14.489], [6.048, 0.576, 16.82], [7.374, 1.839, 10.683], [6.401, 7.793, 16.774], [7.329, 9.553, 15.75], [5.907, 6.12, 20.261], [1.501, 4.836, 13.91], [2.115, 2.086, 17.956], [1.421, 0.566, 13.181], [9.847, 9.494, 13.897], [4.801, 4.217, 15.849]]}, "run_times": ["melt and quench of 2 cells with the learned potential PET-MAD, 64 runs (164 atoms): 2,762 to 4,802 s each on 4 vCPUs (AMD EPYC, Intel Xeon).", "r²SCAN relaxation in VASP, 128 runs (164 atoms): 996 to 7,577 s each on 16 vCPUs (AMD EPYC, Intel Xeon).", "HSE06 single point in VASP, 4 runs (164 atoms): 1,537 to 2,194 s each on 16 vCPUs (AMD EPYC, Intel Xeon)."]}